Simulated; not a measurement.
{"material": "amorphous Sr₀.₆Ca₀.₄O₁ on GaN", "family": "amorphous insulators on GaN and silicon carbide", "design": {"channel": "GaN", "host": "Sr", "guest": "Ca", "share": 0.4, "nitrogen": 0}, "what": "one periodic stack of amorphous Sr₀.₆Ca₀.₄O₁ and GaN(0001), with two interfaces", "formula": "Ca22Ga120Sr33H18N120O64", "method": "Quenched from the melt with the learned potential PET-MAD, and partly relaxed in r²SCAN with the channel's inner planes held. The barriers use this stack's line-up, HSE06 edges for the channel, and dielectric-dependent PBE0 edges for the vibrating glass. The channel is two mirrored halves, whose backs are capped with hydrogen and face each other across a gap.", "check_against_measurements": {"summary": "Barriers for holes were compared with 18 photoemission values from three groups, mostly of simple oxides on GaN. A change of insulator within one group's values was 0.63 eV off, against 1.03 eV for predicting no change, but among the metal oxides alone it was hardly better than predicting no change. Barriers for electrons failed the same check (1.6 eV off, no better than no change), and oxynitrides, the interface's own dipole and the other properties are unchecked.", "properties": {"barrier for holes": {"bar": "missed, with an error in a change of 0.63 eV, where 0.5 was allowed and predicting no change gives 1.03", "least_change_taken_as_resolved": "0.65 eV"}}, "failed": {"barrier for electrons": "an error in a change of 1.63 eV, against a bar of 0.50 and 1.60 for predicting no change"}}, "known_limit": "Against 12 measured cases on GaN and SiC, ten of this method's conduction edges were within about 0.8 eV, as often high as low. MgO's was about 3 eV too low, and that of an oxide of Al and Ti 1.5 eV too high. So a change in the barrier for electrons between insulators was no better than predicting none.", "caveats": ["By our own rule, a cell is partly crystallised if its cations' strongest Bragg peak is over half a perfect crystal's. Glassy ones have 0.15 to 0.4 of it, and some lie between.", "The hybrid's gaps of these glasses can miss those of real films by about 2 eV either way. Silica's is 9.9 eV against a measured 8.9 (Afanas'ev and Stesmans, 2000), and MgO's barriers on GaN are 2.3 eV for holes and 0.1 for electrons, against a measured 1.2 and 2.8 (Supardan and colleagues, 2019)."], "quench_ps": 13.8, "partly_crystallised": false, "strongest_bragg_peak_of_the_cations": 0.351, "barriers_ev": {"electrons": 1.44, "holes": -0.328}, "r2scan_gap_at_one_k_point_ev": 0.62, "largest_force_left_ev_angstrom": 0.792, "structure_from_learned_potential": {"lattice_angstrom": [[9.567, 5.524, 0.0], [-9.567, 5.524, 0.0], [0.0, 0.0, 53.042]], "sites_fractional": [["Ga", 0.9996, 0.4987, 0.5306], ["Ga", 0.1718, 0.833, 0.5179], ["Ga", 0.005, 0.0061, 0.532], ["Ga", 0.1802, 0.3404, 0.5321], ["Ga", 0.3357, 0.6803, 0.5293], ["Ga", 0.3303, 0.157, 0.532], ["Ga", 0.5011, 0.5002, 0.5203], ["Ga", 0.664, 0.827, 0.5312], ["Ga", 0.5094, 0.007, 0.5315], ["Ga", 0.6677, 0.344, 0.5313], ["Ga", 0.8408, 0.669, 0.5299], ["Ga", 0.8351, 0.1692, 0.5234], ["N", 0.1629, 0.6609, 0.515], ["N", 0.3421, 0.0014, 0.5162], ["N", 0.1708, 0.1703, 0.5184], ["N", 0.3368, 0.5102, 0.5169], ["N", 0.5072, 0.8405, 0.5172], ["N", 0.4936, 0.3269, 0.517], ["N", 0.673, 0.667, 0.5165], ["N", 0.8335, 0.998, 0.5187], ["N", 0.6716, 0.1778, 0.5172], ["N", 0.8363, 0.5019, 0.517], ["N", 0.0051, 0.8407, 0.5165], ["N", 0.0085, 0.334, 0.518], ["Ga", 0.1658, 0.6625, 0.4785], ["Ga", 0.3383, 0.0042, 0.4791], ["Ga", 0.1674, 0.1672, 0.4814], ["Ga", 0.3309, 0.5008, 0.4795], ["Ga", 0.5013, 0.8349, 0.4807], ["Ga", 0.4993, 0.3297, 0.4796], ["Ga", 0.6698, 0.6692, 0.4793], ["Ga", 0.8334, 0.9982, 0.4803], ["Ga", 0.6659, 0.1682, 0.48], ["Ga", 0.8336, 0.4999, 0.4806], ["Ga", 0.9973, 0.8344, 0.4792], ["Ga", 0.0028, 0.3349, 0.4802], ["N", 0.0, 0.5, 0.4679], ["N", 0.1667, 0.8333, 0.4679], ["N", 0.0, 0.0, 0.4679], ["N", 0.1667, 0.3333, 0.4679], ["N", 0.3333, 0.6667, 0.4679], ["N", 0.3333, 0.1667, 0.4679], ["N", 0.5, 0.5, 0.4679], ["N", 0.6667, 0.8333, 0.4679], ["N", 0.5, 0.0, 0.4679], ["N", 0.6667, 0.3333, 0.4679], ["N", 0.8333, 0.6667, 0.4679], ["N", 0.8333, 0.1667, 0.4679], ["Ga", 0.0, 0.5, 0.431], ["Ga", 0.1667, 0.8333, 0.431], ["Ga", 0.0, 0.0, 0.431], ["Ga", 0.1667, 0.3333, 0.431], ["Ga", 0.3333, 0.6667, 0.431], ["Ga", 0.3333, 0.1667, 0.431], ["Ga", 0.5, 0.5, 0.431], ["Ga", 0.6667, 0.8333, 0.431], ["Ga", 0.5, 0.0, 0.431], ["Ga", 0.6667, 0.3333, 0.431], ["Ga", 0.8333, 0.6667, 0.431], ["Ga", 0.8333, 0.1667, 0.431], ["N", 0.1667, 0.6667, 0.419], ["N", 0.3333, 1.0, 0.419], ["N", 0.1667, 0.1667, 0.419], ["N", 0.3333, 0.5, 0.419], ["N", 0.5, 0.8333, 0.419], ["N", 0.5, 0.3333, 0.419], ["N", 0.6667, 0.6667, 0.419], ["N", 0.8333, 1.0, 0.419], ["N", 0.6667, 0.1667, 0.419], ["N", 0.8333, 0.5, 0.419], ["N", 0.0, 0.8333, 0.419], ["N", 1.0, 0.3333, 0.419], ["Ga", 0.1667, 0.6667, 0.3821], ["Ga", 0.3333, 1.0, 0.3821], ["Ga", 0.1667, 0.1667, 0.3821], ["Ga", 0.3333, 0.5, 0.3821], ["Ga", 0.5, 0.8333, 0.3821], ["Ga", 0.5, 0.3333, 0.3821], ["Ga", 0.6667, 0.6667, 0.3821], ["Ga", 0.8333, 1.0, 0.3821], ["Ga", 0.6667, 0.1667, 0.3821], ["Ga", 0.8333, 0.5, 0.3821], ["Ga", 0.0, 0.8333, 0.3821], ["Ga", 1.0, 0.3333, 0.3821], ["N", 0.0, 0.5, 0.37], ["N", 0.1667, 0.8333, 0.37], ["N", 0.0, 0.0, 0.37], ["N", 0.1667, 0.3333, 0.37], ["N", 0.3333, 0.6667, 0.37], ["N", 0.3333, 0.1667, 0.37], ["N", 0.5, 0.5, 0.37], ["N", 0.6667, 0.8333, 0.37], ["N", 0.5, 0.0, 0.37], ["N", 0.6667, 0.3333, 0.37], ["N", 0.8333, 0.6667, 0.37], ["N", 0.8333, 0.1667, 0.37], ["Ga", 0.0, 0.5, 0.3331], ["Ga", 0.1667, 0.8333, 0.3331], ["Ga", 0.0, 0.0, 0.3331], ["Ga", 0.1667, 0.3333, 0.3331], ["Ga", 0.3333, 0.6667, 0.3331], ["Ga", 0.3333, 0.1667, 0.3331], ["Ga", 0.5, 0.5, 0.3331], ["Ga", 0.6667, 0.8333, 0.3331], ["Ga", 0.5, 0.0, 0.3331], ["Ga", 0.6667, 0.3333, 0.3331], ["Ga", 0.8333, 0.6667, 0.3331], ["Ga", 0.8333, 0.1667, 0.3331], ["N", 0.1667, 0.6667, 0.321], ["N", 0.3333, 1.0, 0.321], ["N", 0.1667, 0.1667, 0.321], ["N", 0.3333, 0.5, 0.321], ["N", 0.5, 0.8333, 0.321], ["N", 0.5, 0.3333, 0.321], ["N", 0.6667, 0.6667, 0.321], ["N", 0.8333, 1.0, 0.321], ["N", 0.6667, 0.1667, 0.321], ["N", 0.8333, 0.5, 0.321], ["N", 0.0, 0.8333, 0.321], ["N", 1.0, 0.3333, 0.321], ["H", 0.3333, 1.0, 0.3018], ["H", 0.1667, 0.1667, 0.3018], ["H", 0.3333, 0.5, 0.3018], ["H", 0.5, 0.8333, 0.3018], ["H", 0.6667, 0.6667, 0.3018], ["H", 0.6667, 0.1667, 0.3018], ["H", 0.8333, 0.5, 0.3018], ["H", 0.0, 0.8333, 0.3018], ["H", 1.0, 0.3333, 0.3018], ["Ga", 0.0159, 0.5026, 0.9976], ["Ga", 0.1629, 0.8342, 0.9989], ["Ga", 0.9988, 0.0048, 0.9983], ["Ga", 0.1644, 0.3349, 0.0078], ["Ga", 0.3406, 0.6778, 0.9968], ["Ga", 0.3333, 0.1638, 0.0074], ["Ga", 0.4927, 0.4927, 0.9985], ["Ga", 0.6709, 0.8395, 0.9983], ["Ga", 0.4981, 0.0145, 0.999], ["Ga", 0.6724, 0.3342, 0.007], ["Ga", 0.8292, 0.6642, 0.9973], ["Ga", 0.8293, 0.1635, 0.9983], ["N", 0.1724, 0.6713, 0.0114], ["N", 0.3282, 0.9969, 0.0137], ["N", 0.1688, 0.1689, 0.013], ["N", 0.3329, 0.5041, 0.0115], ["N", 0.5041, 0.8448, 0.0105], ["N", 0.5021, 0.3328, 0.0127], ["N", 0.6596, 0.6624, 0.0104], ["N", 0.8348, 0.003, 0.0122], ["N", 0.6682, 0.1675, 0.0136], ["N", 0.8419, 0.5022, 0.0105], ["N", 0.9937, 0.8336, 0.0111], ["N", 0.9954, 0.3299, 0.0126], ["Ga", 0.1683, 0.6676, 0.0481], ["Ga", 0.3328, 0.9965, 0.0501], ["Ga", 0.1644, 0.1645, 0.0507], ["Ga", 0.3358, 0.504, 0.0493], ["Ga", 0.501, 0.8348, 0.0477], ["Ga", 0.5007, 0.3352, 0.0506], ["Ga", 0.6669, 0.6675, 0.0478], ["Ga", 0.8331, 1.0, 0.0485], ["Ga", 0.6668, 0.1641, 0.05], ["Ga", 0.8377, 0.5038, 0.0489], ["Ga", 0.9992, 0.8334, 0.0479], ["Ga", 0.9961, 0.3327, 0.0496], ["N", 0.0, 0.5, 0.061], ["N", 0.1667, 0.8333, 0.061], ["N", 0.0, 0.0, 0.061], ["N", 0.1667, 0.3333, 0.061], ["N", 0.3333, 0.6667, 0.061], ["N", 0.3333, 0.1667, 0.061], ["N", 0.5, 0.5, 0.061], ["N", 0.6667, 0.8333, 0.061], ["N", 0.5, 0.0, 0.061], ["N", 0.6667, 0.3333, 0.061], ["N", 0.8333, 0.6667, 0.061], ["N", 0.8333, 0.1667, 0.061], ["Ga", 0.0, 0.5, 0.0979], ["Ga", 0.1667, 0.8333, 0.0979], ["Ga", 0.0, 0.0, 0.0979], ["Ga", 0.1667, 0.3333, 0.0979], ["Ga", 0.3333, 0.6667, 0.0979], ["Ga", 0.3333, 0.1667, 0.0979], ["Ga", 0.5, 0.5, 0.0979], ["Ga", 0.6667, 0.8333, 0.0979], ["Ga", 0.5, 0.0, 0.0979], ["Ga", 0.6667, 0.3333, 0.0979], ["Ga", 0.8333, 0.6667, 0.0979], ["Ga", 0.8333, 0.1667, 0.0979], ["N", 0.1667, 0.6667, 0.11], ["N", 0.3333, 1.0, 0.11], ["N", 0.1667, 0.1667, 0.11], ["N", 0.3333, 0.5, 0.11], ["N", 0.5, 0.8333, 0.11], ["N", 0.5, 0.3333, 0.11], ["N", 0.6667, 0.6667, 0.11], ["N", 0.8333, 1.0, 0.11], ["N", 0.6667, 0.1667, 0.11], ["N", 0.8333, 0.5, 0.11], ["N", 0.0, 0.8333, 0.11], ["N", 1.0, 0.3333, 0.11], ["Ga", 0.1667, 0.6667, 0.1469], ["Ga", 0.3333, 1.0, 0.1469], ["Ga", 0.1667, 0.1667, 0.1469], ["Ga", 0.3333, 0.5, 0.1469], ["Ga", 0.5, 0.8333, 0.1469], ["Ga", 0.5, 0.3333, 0.1469], ["Ga", 0.6667, 0.6667, 0.1469], ["Ga", 0.8333, 1.0, 0.1469], ["Ga", 0.6667, 0.1667, 0.1469], ["Ga", 0.8333, 0.5, 0.1469], ["Ga", 0.0, 0.8333, 0.1469], ["Ga", 1.0, 0.3333, 0.1469], ["N", 0.0, 0.5, 0.159], ["N", 0.1667, 0.8333, 0.159], ["N", 0.0, 0.0, 0.159], ["N", 0.1667, 0.3333, 0.159], ["N", 0.3333, 0.6667, 0.159], ["N", 0.3333, 0.1667, 0.159], ["N", 0.5, 0.5, 0.159], ["N", 0.6667, 0.8333, 0.159], ["N", 0.5, 0.0, 0.159], ["N", 0.6667, 0.3333, 0.159], ["N", 0.8333, 0.6667, 0.159], ["N", 0.8333, 0.1667, 0.159], ["Ga", 0.0, 0.5, 0.1959], ["Ga", 0.1667, 0.8333, 0.1959], ["Ga", 0.0, 0.0, 0.1959], ["Ga", 0.1667, 0.3333, 0.1959], ["Ga", 0.3333, 0.6667, 0.1959], ["Ga", 0.3333, 0.1667, 0.1959], ["Ga", 0.5, 0.5, 0.1959], ["Ga", 0.6667, 0.8333, 0.1959], ["Ga", 0.5, 0.0, 0.1959], ["Ga", 0.6667, 0.3333, 0.1959], ["Ga", 0.8333, 0.6667, 0.1959], ["Ga", 0.8333, 0.1667, 0.1959], ["N", 0.1667, 0.6667, 0.2079], ["N", 0.3333, 1.0, 0.2079], ["N", 0.1667, 0.1667, 0.2079], ["N", 0.3333, 0.5, 0.2079], ["N", 0.5, 0.8333, 0.2079], ["N", 0.5, 0.3333, 0.2079], ["N", 0.6667, 0.6667, 0.2079], ["N", 0.8333, 1.0, 0.2079], ["N", 0.6667, 0.1667, 0.2079], ["N", 0.8333, 0.5, 0.2079], ["N", 0.0, 0.8333, 0.2079], ["N", 1.0, 0.3333, 0.2079], ["H", 0.3333, 1.0, 0.2272], ["H", 0.1667, 0.1667, 0.2272], ["H", 0.3333, 0.5, 0.2272], ["H", 0.5, 0.8333, 0.2272], ["H", 0.6667, 0.6667, 0.2272], ["H", 0.6667, 0.1667, 0.2272], ["H", 0.8333, 0.5, 0.2272], ["H", 0.0, 0.8333, 0.2272], ["H", 1.0, 0.3333, 0.2272], ["Sr", 0.3998, 0.4677, 0.8831], ["Ca", 0.6988, 0.4877, 0.8332], ["O", 0.4288, 0.3145, 0.6099], ["O", 0.5548, 0.9543, 0.6323], ["O", 0.8822, 0.6981, 0.563], ["O", 0.6407, 0.6816, 0.7411], ["Sr", 0.2933, 0.8604, 0.6318], ["O", 0.6922, 0.8561, 0.9639], ["O", 0.0718, 0.6917, 0.7717], ["O", 0.4455, 0.3356, 0.8432], ["O", 0.3125, 0.1021, 0.565], ["O", 0.283, 0.5789, 0.9082], ["Sr", 0.9582, 0.2985, 0.8331], ["Ca", 0.5418, 0.9181, 0.9484], ["Sr", 0.2482, 0.4377, 0.945], ["O", 0.8871, 0.0545, 0.8348], ["O", 0.2672, 0.8857, 0.9012], ["Sr", 0.5109, 0.7195, 0.6457], ["Ca", 0.5393, 0.2078, 0.5905], ["Ca", 0.7895, 0.9389, 0.7457], ["O", 0.0205, 0.0462, 0.9651], ["Ca", 0.8068, 0.4216, 0.6992], ["O", 0.3024, 0.2611, 0.9105], ["Sr", 0.1915, 0.7081, 0.9367], ["O", 0.7363, 0.5582, 0.6738], ["O", 0.6521, 0.5868, 0.8036], ["Ca", 0.6041, 0.4353, 0.6407], ["Sr", 0.4715, 0.2158, 0.7357], ["Ca", 0.195, 0.5357, 0.585], ["O", 0.5745, 0.9118, 0.7268], ["Sr", 0.4091, 0.5324, 0.8201], ["O", 0.9358, 0.2536, 0.9098], ["Ca", 0.7407, 0.2322, 0.774], ["Sr", 0.7044, 0.15, 0.8883], ["O", 0.634, 0.9383, 0.9095], ["O", 0.8455, 0.6671, 0.8615], ["O", 0.5179, 0.7139, 0.8528], ["Sr", 0.7718, 0.7395, 0.7043], ["O", 0.6788, 0.9771, 0.7848], ["Sr", 0.4438, 0.9026, 0.7645], ["O", 0.9742, 0.5961, 0.9108], ["O", 0.3238, 0.6597, 0.617], ["O", 0.9344, 0.9119, 0.9102], ["O", 0.6144, 0.5983, 0.9073], ["Ca", 0.6333, 0.7422, 0.7814], ["O", 0.6163, 0.1738, 0.6897], ["O", 0.9651, 0.7911, 0.7293], ["O", 0.2008, 0.5371, 0.7293], ["O", 0.8107, 0.6425, 0.9632], ["O", 0.0247, 0.61, 0.6893], ["Ca", 0.8575, 0.0438, 0.9386], ["Ca", 0.6203, 0.644, 0.9473], ["O", 0.1408, 0.0171, 0.861], ["Ca", 0.2001, 0.2056, 0.8331], ["O", 0.3915, 0.6834, 0.6835], ["O", 0.8886, 0.8759, 0.7792], ["Ca", 0.1102, 0.9156, 0.7664], ["Sr", 0.6354, 0.9419, 0.8283], ["Sr", 0.0741, 0.4724, 0.8878], ["O", 0.0011, 0.4849, 0.5643], ["Sr", 0.0752, 0.1467, 0.8909], ["Sr", 0.2049, 0.1863, 0.5927], ["Sr", 0.8324, 0.8259, 0.5931], ["O", 0.0155, 0.0021, 0.5663], ["Ca", 0.7578, 0.524, 0.8978], ["O", 0.6566, 0.6355, 0.6174], ["Sr", 0.128, 0.9952, 0.7038], ["O", 0.0572, 0.7823, 0.6095], ["Ca", 0.1075, 0.7016, 0.7284], ["Ca", 0.1178, 0.855, 0.5717], ["O", 0.803, 0.1668, 0.9649], ["Ca", 0.0484, 0.8168, 0.8868], ["Sr", 0.4815, 0.1638, 0.8179], ["O", 0.7134, 0.3344, 0.6215], ["Sr", 0.4181, 0.8108, 0.8831], ["Sr", 0.37, 0.1135, 0.8802], ["O", 0.6473, 0.3874, 0.5636], ["O", 0.254, 0.2029, 0.7261], ["Sr", 0.1592, 0.5281, 0.775], ["O", 0.7547, 0.3218, 0.8177], ["O", 0.6442, 0.7796, 0.5644], ["O", 0.4019, 0.6724, 0.7844], ["Ca", 0.7677, 0.1257, 0.7118], ["O", 0.6387, 0.2942, 0.9105], ["O", 0.4936, 0.0747, 0.9671], ["Sr", 0.8129, 0.6091, 0.7638], ["O", 0.3756, 0.6876, 0.9628], ["Sr", 0.4488, 0.238, 0.9409], ["O", 0.5508, 0.0463, 0.5644], ["O", 0.5082, 0.1341, 0.7751], ["O", 0.0619, 0.4883, 0.9651], ["O", 0.2381, 0.3745, 0.5654], ["Sr", 0.5099, 0.8536, 0.5887], ["Sr", 0.0864, 0.2714, 0.7238], ["O", 0.4543, 0.438, 0.9653], ["O", 0.5203, 0.0381, 0.8553], ["Sr", 0.9734, 0.7127, 0.6571], ["Sr", 0.733, 0.1818, 0.6514], ["O", 0.9019, 0.1805, 0.7532], ["O", 0.1576, 0.0541, 0.802], ["O", 0.744, 0.3827, 0.7409], ["O", 0.289, 0.9301, 0.7304], ["O", 0.936, 0.3063, 0.6876], ["Sr", 0.8557, 0.5173, 0.5919], ["Ca", 0.9695, 0.1049, 0.7893], ["Sr", 0.7264, 0.8004, 0.8827], ["Sr", 0.5195, 0.5092, 0.5825], ["Sr", 0.8493, 0.3689, 0.9414], ["Ca", 0.9868, 0.8479, 0.9472], ["O", 0.1267, 0.3363, 0.8039], ["O", 0.1657, 0.852, 0.9656], ["Sr", 0.4192, 0.9296, 0.6939], ["Sr", 0.9629, 0.872, 0.826], ["Ca", 0.1509, 0.5172, 0.6864], ["O", 0.8887, 0.0005, 0.706], ["Ca", 0.4423, 0.6671, 0.725], ["O", 0.1595, 0.3543, 0.8609], ["O", 0.2058, 0.91, 0.6667], ["O", 0.312, 0.7205, 0.5613]]}, "structure_after_r2scan": {"lattice_angstrom": [[9.567, 5.524, 0.0], [-9.567, 5.524, 0.0], [0.0, 0.0, 53.042]], "sites_fractional": [["Ga", 0.9946, 0.4964, 0.5308], ["Ga", 0.169, 0.834, 0.5194], ["Ga", 0.0017, 0.0072, 0.5321], ["Ga", 0.176, 0.3425, 0.5322], ["Ga", 0.3295, 0.6827, 0.5304], ["Ga", 0.3243, 0.1547, 0.5316], ["Ga", 0.502, 0.4998, 0.523], ["Ga", 0.6603, 0.8258, 0.5306], ["Ga", 0.5078, 0.0101, 0.5309], ["Ga", 0.6636, 0.3459, 0.531], ["Ga", 0.8436, 0.6713, 0.5307], ["Ga", 0.8326, 0.1691, 0.5241], ["N", 0.1585, 0.6607, 0.5151], ["N", 0.3393, 0.0012, 0.5159], ["N", 0.1675, 0.172, 0.5183], ["N", 0.3379, 0.5134, 0.5178], ["N", 0.5022, 0.8398, 0.5174], ["N", 0.4886, 0.3255, 0.5165], ["N", 0.6733, 0.6666, 0.5168], ["N", 0.8291, 0.9976, 0.5182], ["N", 0.671, 0.18, 0.5169], ["N", 0.8341, 0.5032, 0.5169], ["N", 0.0041, 0.8435, 0.5163], ["N", 0.0053, 0.3338, 0.5177], ["Ga", 0.1655, 0.6629, 0.4789], ["Ga", 0.3374, 0.0036, 0.4793], ["Ga", 0.167, 0.1677, 0.4815], ["Ga", 0.332, 0.5016, 0.4804], ["Ga", 0.5003, 0.8344, 0.4809], ["Ga", 0.4985, 0.3303, 0.4799], ["Ga", 0.6693, 0.6681, 0.4799], ["Ga", 0.833, 0.9984, 0.4805], ["Ga", 0.6661, 0.1687, 0.4801], ["Ga", 0.8334, 0.5003, 0.4808], ["Ga", 0.9974, 0.8347, 0.4796], ["Ga", 0.0024, 0.3348, 0.4804], ["N", 0.0, 0.5, 0.4679], ["N", 0.1667, 0.8333, 0.4679], ["N", 0.0, 0.0, 0.4679], ["N", 0.1667, 0.3333, 0.4679], ["N", 0.3333, 0.6667, 0.4679], ["N", 0.3333, 0.1667, 0.4679], ["N", 0.5, 0.5, 0.4679], ["N", 0.6667, 0.8333, 0.4679], ["N", 0.5, 0.0, 0.4679], ["N", 0.6667, 0.3333, 0.4679], ["N", 0.8333, 0.6667, 0.4679], ["N", 0.8333, 0.1667, 0.4679], ["Ga", 0.0, 0.5, 0.431], ["Ga", 0.1667, 0.8333, 0.431], ["Ga", 0.0, 0.0, 0.431], ["Ga", 0.1667, 0.3333, 0.431], ["Ga", 0.3333, 0.6667, 0.431], ["Ga", 0.3333, 0.1667, 0.431], ["Ga", 0.5, 0.5, 0.431], ["Ga", 0.6667, 0.8333, 0.431], ["Ga", 0.5, 0.0, 0.431], ["Ga", 0.6667, 0.3333, 0.431], ["Ga", 0.8333, 0.6667, 0.431], ["Ga", 0.8333, 0.1667, 0.431], ["N", 0.1667, 0.6667, 0.419], ["N", 0.3333, 1.0, 0.419], ["N", 0.1667, 0.1667, 0.419], ["N", 0.3333, 0.5, 0.419], ["N", 0.5, 0.8333, 0.419], ["N", 0.5, 0.3333, 0.419], ["N", 0.6667, 0.6667, 0.419], ["N", 0.8333, 1.0, 0.419], ["N", 0.6667, 0.1667, 0.419], ["N", 0.8333, 0.5, 0.419], ["N", 0.0, 0.8333, 0.419], ["N", 1.0, 0.3333, 0.419], ["Ga", 0.1667, 0.6667, 0.3821], ["Ga", 0.3333, 1.0, 0.3821], ["Ga", 0.1667, 0.1667, 0.3821], ["Ga", 0.3333, 0.5, 0.3821], ["Ga", 0.5, 0.8333, 0.3821], ["Ga", 0.5, 0.3333, 0.3821], ["Ga", 0.6667, 0.6667, 0.3821], ["Ga", 0.8333, 1.0, 0.3821], ["Ga", 0.6667, 0.1667, 0.3821], ["Ga", 0.8333, 0.5, 0.3821], ["Ga", 0.0, 0.8333, 0.3821], ["Ga", 1.0, 0.3333, 0.3821], ["N", 0.0, 0.5, 0.37], ["N", 0.1667, 0.8333, 0.37], ["N", 0.0, 0.0, 0.37], ["N", 0.1667, 0.3333, 0.37], ["N", 0.3333, 0.6667, 0.37], ["N", 0.3333, 0.1667, 0.37], ["N", 0.5, 0.5, 0.37], ["N", 0.6667, 0.8333, 0.37], ["N", 0.5, 0.0, 0.37], ["N", 0.6667, 0.3333, 0.37], ["N", 0.8333, 0.6667, 0.37], ["N", 0.8333, 0.1667, 0.37], ["Ga", 0.0, 0.5, 0.3331], ["Ga", 0.1667, 0.8333, 0.3331], ["Ga", 0.0, 0.0, 0.3331], ["Ga", 0.1667, 0.3333, 0.3331], ["Ga", 0.3333, 0.6667, 0.3331], ["Ga", 0.3333, 0.1667, 0.3331], ["Ga", 0.5, 0.5, 0.3331], ["Ga", 0.6667, 0.8333, 0.3331], ["Ga", 0.5, 0.0, 0.3331], ["Ga", 0.6667, 0.3333, 0.3331], ["Ga", 0.8333, 0.6667, 0.3331], ["Ga", 0.8333, 0.1667, 0.3331], ["N", 0.1667, 0.6667, 0.321], ["N", 0.3333, 1.0, 0.321], ["N", 0.1667, 0.1667, 0.321], ["N", 0.3333, 0.5, 0.321], ["N", 0.5, 0.8333, 0.321], ["N", 0.5, 0.3333, 0.321], ["N", 0.6667, 0.6667, 0.321], ["N", 0.8333, 1.0, 0.321], ["N", 0.6667, 0.1667, 0.321], ["N", 0.8333, 0.5, 0.321], ["N", 0.0, 0.8333, 0.321], ["N", 1.0, 0.3333, 0.321], ["H", 0.3333, 1.0, 0.3018], ["H", 0.1667, 0.1667, 0.3018], ["H", 0.3333, 0.5, 0.3018], ["H", 0.5, 0.8333, 0.3018], ["H", 0.6667, 0.6667, 0.3018], ["H", 0.6667, 0.1667, 0.3018], ["H", 0.8333, 0.5, 0.3018], ["H", 0.0, 0.8333, 0.3018], ["H", 1.0, 0.3333, 0.3018], ["Ga", 0.0106, 0.4953, 0.9971], ["Ga", 0.1641, 0.8308, 0.9991], ["Ga", 0.0019, 0.0043, 0.9983], ["Ga", 0.1666, 0.3296, 0.0067], ["Ga", 0.3367, 0.6748, 0.9964], ["Ga", 0.3488, 0.1578, 0.0008], ["Ga", 0.4947, 0.4933, 0.9985], ["Ga", 0.671, 0.8366, 0.9981], ["Ga", 0.4984, 0.0159, 0.0018], ["Ga", 0.6641, 0.3247, 0.004], ["Ga", 0.8325, 0.6638, 0.9973], ["Ga", 0.8261, 0.1583, 0.9979], ["N", 0.1677, 0.6643, 0.0112], ["N", 0.3256, 0.9905, 0.0148], ["N", 0.1788, 0.1666, 0.0113], ["N", 0.3328, 0.5031, 0.0112], ["N", 0.5032, 0.8431, 0.0101], ["N", 0.5018, 0.3331, 0.0128], ["N", 0.6623, 0.6625, 0.0106], ["N", 0.8354, 0.0002, 0.012], ["N", 0.6711, 0.1665, 0.0145], ["N", 0.8371, 0.4953, 0.0098], ["N", 0.9963, 0.8325, 0.0112], ["N", 0.996, 0.324, 0.0121], ["Ga", 0.1675, 0.6669, 0.0478], ["Ga", 0.3317, 0.998, 0.0502], ["Ga", 0.1677, 0.1638, 0.0491], ["Ga", 0.3354, 0.5033, 0.0488], ["Ga", 0.5007, 0.8348, 0.0476], ["Ga", 0.4996, 0.3338, 0.0496], ["Ga", 0.6669, 0.667, 0.0477], ["Ga", 0.8333, 0.0, 0.0483], ["Ga", 0.6677, 0.1658, 0.0502], ["Ga", 0.8354, 0.5011, 0.048], ["Ga", 0.9994, 0.8331, 0.0478], ["Ga", 0.9967, 0.3321, 0.049], ["N", 0.0, 0.5, 0.061], ["N", 0.1667, 0.8333, 0.061], ["N", 0.0, 0.0, 0.061], ["N", 0.1667, 0.3333, 0.061], ["N", 0.3333, 0.6667, 0.061], ["N", 0.3333, 0.1667, 0.061], ["N", 0.5, 0.5, 0.061], ["N", 0.6667, 0.8333, 0.061], ["N", 0.5, 0.0, 0.061], ["N", 0.6667, 0.3333, 0.061], ["N", 0.8333, 0.6667, 0.061], ["N", 0.8333, 0.1667, 0.061], ["Ga", 0.0, 0.5, 0.0979], ["Ga", 0.1667, 0.8333, 0.0979], ["Ga", 0.0, 0.0, 0.0979], ["Ga", 0.1667, 0.3333, 0.0979], ["Ga", 0.3333, 0.6667, 0.0979], ["Ga", 0.3333, 0.1667, 0.0979], ["Ga", 0.5, 0.5, 0.0979], ["Ga", 0.6667, 0.8333, 0.0979], ["Ga", 0.5, 0.0, 0.0979], ["Ga", 0.6667, 0.3333, 0.0979], ["Ga", 0.8333, 0.6667, 0.0979], ["Ga", 0.8333, 0.1667, 0.0979], ["N", 0.1667, 0.6667, 0.11], ["N", 0.3333, 1.0, 0.11], ["N", 0.1667, 0.1667, 0.11], ["N", 0.3333, 0.5, 0.11], ["N", 0.5, 0.8333, 0.11], ["N", 0.5, 0.3333, 0.11], ["N", 0.6667, 0.6667, 0.11], ["N", 0.8333, 1.0, 0.11], ["N", 0.6667, 0.1667, 0.11], ["N", 0.8333, 0.5, 0.11], ["N", 0.0, 0.8333, 0.11], ["N", 1.0, 0.3333, 0.11], ["Ga", 0.1667, 0.6667, 0.1469], ["Ga", 0.3333, 1.0, 0.1469], ["Ga", 0.1667, 0.1667, 0.1469], ["Ga", 0.3333, 0.5, 0.1469], ["Ga", 0.5, 0.8333, 0.1469], ["Ga", 0.5, 0.3333, 0.1469], ["Ga", 0.6667, 0.6667, 0.1469], ["Ga", 0.8333, 1.0, 0.1469], ["Ga", 0.6667, 0.1667, 0.1469], ["Ga", 0.8333, 0.5, 0.1469], ["Ga", 0.0, 0.8333, 0.1469], ["Ga", 1.0, 0.3333, 0.1469], ["N", 0.0, 0.5, 0.159], ["N", 0.1667, 0.8333, 0.159], ["N", 0.0, 0.0, 0.159], ["N", 0.1667, 0.3333, 0.159], ["N", 0.3333, 0.6667, 0.159], ["N", 0.3333, 0.1667, 0.159], ["N", 0.5, 0.5, 0.159], ["N", 0.6667, 0.8333, 0.159], ["N", 0.5, 0.0, 0.159], ["N", 0.6667, 0.3333, 0.159], ["N", 0.8333, 0.6667, 0.159], ["N", 0.8333, 0.1667, 0.159], ["Ga", 0.0, 0.5, 0.1959], ["Ga", 0.1667, 0.8333, 0.1959], ["Ga", 0.0, 0.0, 0.1959], ["Ga", 0.1667, 0.3333, 0.1959], ["Ga", 0.3333, 0.6667, 0.1959], ["Ga", 0.3333, 0.1667, 0.1959], ["Ga", 0.5, 0.5, 0.1959], ["Ga", 0.6667, 0.8333, 0.1959], ["Ga", 0.5, 0.0, 0.1959], ["Ga", 0.6667, 0.3333, 0.1959], ["Ga", 0.8333, 0.6667, 0.1959], ["Ga", 0.8333, 0.1667, 0.1959], ["N", 0.1667, 0.6667, 0.2079], ["N", 0.3333, 1.0, 0.2079], ["N", 0.1667, 0.1667, 0.2079], ["N", 0.3333, 0.5, 0.2079], ["N", 0.5, 0.8333, 0.2079], ["N", 0.5, 0.3333, 0.2079], ["N", 0.6667, 0.6667, 0.2079], ["N", 0.8333, 1.0, 0.2079], ["N", 0.6667, 0.1667, 0.2079], ["N", 0.8333, 0.5, 0.2079], ["N", 0.0, 0.8333, 0.2079], ["N", 1.0, 0.3333, 0.2079], ["H", 0.3333, 1.0, 0.2272], ["H", 0.1667, 0.1667, 0.2272], ["H", 0.3333, 0.5, 0.2272], ["H", 0.5, 0.8333, 0.2272], ["H", 0.6667, 0.6667, 0.2272], ["H", 0.6667, 0.1667, 0.2272], ["H", 0.8333, 0.5, 0.2272], ["H", 0.0, 0.8333, 0.2272], ["H", 1.0, 0.3333, 0.2272], ["Sr", 0.3877, 0.455, 0.8822], ["Ca", 0.6875, 0.4938, 0.8332], ["O", 0.4115, 0.3086, 0.6094], ["O", 0.5648, 0.9301, 0.6307], ["O", 0.9049, 0.7103, 0.563], ["O", 0.619, 0.672, 0.7389], ["Sr", 0.3018, 0.8092, 0.6404], ["O", 0.6802, 0.8477, 0.9638], ["O", 0.0598, 0.6926, 0.7721], ["O", 0.4426, 0.3264, 0.8435], ["O", 0.2959, 0.0927, 0.5643], ["O", 0.2637, 0.5625, 0.9072], ["Sr", 0.9284, 0.2623, 0.8297], ["Ca", 0.5334, 0.9149, 0.9495], ["Sr", 0.2471, 0.4336, 0.9438], ["O", 0.8342, 0.016, 0.8452], ["O", 0.2452, 0.8708, 0.9023], ["Sr", 0.5414, 0.7148, 0.646], ["Ca", 0.5187, 0.2094, 0.5875], ["Ca", 0.7908, 0.909, 0.7389], ["O", 0.0141, 0.0441, 0.9651], ["Ca", 0.7928, 0.3928, 0.6967], ["O", 0.2832, 0.2525, 0.9106], ["Sr", 0.1685, 0.6875, 0.936], ["O", 0.7211, 0.5271, 0.6707], ["O", 0.6298, 0.5831, 0.8023], ["Ca", 0.5909, 0.4076, 0.6389], ["Sr", 0.4474, 0.2296, 0.7408], ["Ca", 0.1823, 0.5447, 0.5867], ["O", 0.5711, 0.9197, 0.7261], ["Sr", 0.3986, 0.524, 0.821], ["O", 0.9245, 0.2365, 0.9094], ["Ca", 0.7322, 0.2057, 0.7635], ["Sr", 0.699, 0.127, 0.8846], ["O", 0.6166, 0.925, 0.9111], ["O", 0.83, 0.6694, 0.8604], ["O", 0.4937, 0.6855, 0.8557], ["Sr", 0.7684, 0.6813, 0.7049], ["O", 0.6914, 0.0014, 0.7865], ["Sr", 0.4397, 0.9094, 0.7641], ["O", 0.9565, 0.5703, 0.9076], ["O", 0.3722, 0.6316, 0.6112], ["O", 0.9215, 0.9007, 0.9106], ["O", 0.6033, 0.57, 0.907], ["Ca", 0.6225, 0.7462, 0.7794], ["O", 0.6365, 0.1647, 0.6831], ["O", 0.9597, 0.805, 0.7318], ["O", 0.2185, 0.5756, 0.7302], ["O", 0.8301, 0.6595, 0.9632], ["O", 0.9988, 0.6082, 0.6911], ["Ca", 0.8473, 0.033, 0.9382], ["Ca", 0.6383, 0.6473, 0.9457], ["O", 0.1323, 0.0059, 0.8598], ["Ca", 0.2056, 0.1917, 0.8326], ["O", 0.3716, 0.7047, 0.6766], ["O", 0.8629, 0.8584, 0.7783], ["Ca", 0.0966, 0.9145, 0.7671], ["Sr", 0.5902, 0.8996, 0.8274], ["Sr", 0.0593, 0.4509, 0.8849], ["O", 0.9881, 0.4764, 0.5642], ["Sr", 0.055, 0.1302, 0.8882], ["Sr", 0.1898, 0.1884, 0.5911], ["Sr", 0.822, 0.8248, 0.5899], ["O", 0.996, 0.0152, 0.5661], ["Ca", 0.7434, 0.4997, 0.8929], ["O", 0.6842, 0.6261, 0.6161], ["Sr", 0.1104, 0.9971, 0.7021], ["O", 0.083, 0.7255, 0.6112], ["Ca", 0.1037, 0.7166, 0.7286], ["Ca", 0.1381, 0.8294, 0.5753], ["O", 0.7705, 0.1445, 0.9652], ["Ca", 0.0317, 0.8026, 0.8852], ["Sr", 0.5151, 0.1707, 0.8199], ["O", 0.6921, 0.3086, 0.6173], ["Sr", 0.4002, 0.7943, 0.8848], ["Sr", 0.358, 0.0958, 0.8806], ["O", 0.6348, 0.3985, 0.5619], ["O", 0.2367, 0.2068, 0.7248], ["Sr", 0.1697, 0.5584, 0.7778], ["O", 0.7541, 0.3334, 0.8264], ["O", 0.6313, 0.7734, 0.5636], ["O", 0.4081, 0.7063, 0.794], ["Ca", 0.7833, 0.0975, 0.7032], ["O", 0.6287, 0.2727, 0.9081], ["O", 0.4857, 0.1296, 0.9747], ["Sr", 0.8031, 0.6041, 0.7653], ["O", 0.3613, 0.6879, 0.9624], ["Sr", 0.4567, 0.262, 0.9378], ["O", 0.5484, 0.0533, 0.5635], ["O", 0.5107, 0.1397, 0.776], ["O", 0.0472, 0.4719, 0.9645], ["O", 0.2249, 0.3818, 0.5655], ["Sr", 0.5054, 0.8575, 0.5877], ["Sr", 0.1031, 0.3105, 0.7282], ["O", 0.4633, 0.4491, 0.9649], ["O", 0.4988, 0.012, 0.8558], ["Sr", 0.9638, 0.7088, 0.6551], ["Sr", 0.7265, 0.1612, 0.6442], ["O", 0.8839, 0.1449, 0.7438], ["O", 0.1186, 0.0544, 0.8004], ["O", 0.7233, 0.3831, 0.7383], ["O", 0.2863, 0.9477, 0.7327], ["O", 0.9616, 0.3114, 0.6898], ["Sr", 0.8375, 0.512, 0.5921], ["Ca", 0.947, 0.0958, 0.7829], ["Sr", 0.7134, 0.7897, 0.8821], ["Sr", 0.488, 0.5202, 0.5876], ["Sr", 0.8394, 0.3498, 0.9385], ["Ca", 0.0087, 0.8632, 0.9461], ["O", 0.0806, 0.3276, 0.7957], ["O", 0.1821, 0.8559, 0.9658], ["Sr", 0.4212, 0.9594, 0.6955], ["Sr", 0.9326, 0.8724, 0.8261], ["Ca", 0.1423, 0.5314, 0.6877], ["O", 0.8512, 0.9365, 0.6967], ["Ca", 0.4497, 0.6903, 0.7184], ["O", 0.147, 0.3357, 0.8567], ["O", 0.2009, 0.901, 0.6676], ["O", 0.2907, 0.7343, 0.5614]]}, "definitions": "The barrier for holes is the channel's valence edge less the insulator's, and that for electrons is the insulator's conduction edge less the channel's. By our own rule, the glass's valence edge passes over one filled level for every 20 anions, which in oxides usually puts it 0.2 to 0.7 eV under the highest, and with nitrogen can put it further. Its conduction edge passes over up to as many empty levels that are spread over fewer than ten atoms.", "run_times": ["r²SCAN and HSE06 on the channel's crystal (4 atoms): 11 s on 16 vCPUs (Intel Xeon).", "melt, quench and vibrations of the glass with PET-MAD, 6 runs (104 atoms): 2,603 to 2,677 s each on 4 vCPUs (AMD EPYC).", "r²SCAN relaxation of the glass in the DFT code, 6 runs (104 atoms): 153 to 1,244 s each on 16 vCPUs (AMD EPYC, Intel Xeon).", "levels of the glass in the DFT code, once with HSE06 and twice with dielectric-dependent PBE0, 6 runs (104 atoms): 295 to 1,127 s each on 16 vCPUs (AMD EPYC, Intel Xeon).", "melt and quench of the insulator on the channel with PET-MAD, 10 runs (287 atoms): 1,364 to 3,311 s each on 16 vCPUs (AMD EPYC).", "r²SCAN relaxation of the stack in the DFT code, 10 runs (377 atoms): 478 to 1,811 s each on 16 vCPUs (AMD EPYC, Intel Xeon)."]}